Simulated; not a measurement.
{"formula": "Ca3Nb4O12F2", "space_group": "R-3m", "property": "electronic permittivity and Born charges", "method": {"name": "HSE06 perturbation theory, with the ions held, on the structure from r²SCAN", "program": "dft", "known_error": "In our tests of HSE06 on 19 crystals without moments, the electronic permittivity was typically 2% from the measured one, and at worst 35% too low."}, "notes": ["The indices and the reflectance, at normal incidence, hold well below the gap and above the vibrations, and the polarisability is by Clausius and Mossotti's relation. A single permittivity is a mean over directions, and the single index and the reflectance follow from the mean electronic permittivity. The principal indices are listed lowest first, and the birefringence is their spread.", "Tensors have x along a and y in the plane of a and b, and a Born tensor is that of the atom at its site's listed position, with a row for each direction of the field. An element's sites are numbered in the structure's order.", "The remaining notes are on the crystal's structure and ground state.", "In a wide-gap oxide of Ti, V, Nb, Ta, Mo or W, the gap in r²SCAN is typically 0 to 15% below the measured edge of absorption, by our tests."], "caution": "Some of these results are doubtful; see the notes after them.", "values": {"electronic_permittivity": 4.34, "refractive_index": 2.08, "principal_refractive_indices": [2.037, 2.105, 2.105], "birefringence": 0.068, "reflectance_below_the_gap": 0.123, "electronic_polarisability_Å3_per_formula_unit": 35.6, "electronic_permittivity_tensor": [[4.43, 0, 0], [0, 4.43, 0], [0, 0, 4.15]], "born_charges_e": [{"site": "Ca", "mean": 2.47, "tensor": [[2.61, 0, 0], [0, 2.37, 0.26], [0, 0.37, 2.45]]}, {"site": "Nb1", "mean": 7.83, "tensor": [[7.37, 0, 0], [0, 7.37, 0], [0, 0, 8.76]]}, {"site": "Nb2", "mean": 8.15, "tensor": [[6.79, 0, 0], [0, 10.36, -0.11], [0, -0.49, 7.3]]}, {"site": "O1", "mean": -3.15, "tensor": [[-2.64, -2.19, -0.23], [-2.19, -5.16, 0.14], [-0.28, 0.16, -1.66]]}, {"site": "O2", "mean": -3.04, "tensor": [[-2.87, 0.87, 1.54], [0.87, -1.87, -0.89], [1.63, -0.94, -4.39]]}, {"site": "F", "mean": -1.26, "tensor": [[-1.47, 0, 0], [0, -1.47, 0], [0, 0, -0.85]]}]}, "structure": {"cell": {"a": 7.425, "c": 17.81}, "sites": [["Ca", "9d", 0.5, 0, 0.5], ["Nb", "3b", 0, 0, 0.5], ["Nb", "9e", 0.5, 0, 0], ["O", "18h", 0.1234, 0.8766, 0.6913], ["O", "18h", 0.1304, 0.8696, 0.4417], ["F", "6c", 0, 0, 0.1379]], "relaxed_in": "r²SCAN", "starting_structure": "a calculated one from the Materials Project"}, "ground_state": {"method": "r²SCAN", "program": "dft", "energy_above_hull_meV_per_atom": 39, "magnetic_order": "none"}, "notes_on_the_results": {"notes": ["The structure's stability wasn't tested in HSE06. In r²SCAN a vibration at Γ is imaginary, at 124i cm⁻¹.", "The remaining notes are on the crystal's structure and ground state.", "Another structure of this formula, in space group P4_332, lies 17 meV per atom below the crystal."]}, "run_times": {"this_property": ["HSE06 single point (21 atoms, 2×2×2 k-mesh): 7 s on 16 vCPUs (AMD EPYC).", "HSE06 DFPT permittivity and Born charges with their ground state (21 atoms, 2×2×2 k-mesh, further k-points of its own for the field's response): 81 s on 16 vCPUs (AMD EPYC).", "Together these used 23 vCPU-minutes."]}}